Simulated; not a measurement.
{"series": "A free film of polar orthorhombic (Pca2₁) Hf0.5Zr0.5O2 with (100) faces, 8 layers of cations thick, at its crystal's own lattice, with both faces ended alike", "what_changes": "the ending", "about": "These values are gathered from the members' own records, and the series may have further members that aren't given here. A pair of members is compared in the methods that have both. The methods disagree on it if two put it in opposite orders, each by more than any stated margin, and it's otherwise too close to tell if one is within that margin. Signs are counted likewise. A percentage is null where the mean size is within the margin. Agreement between methods doesn't show that they're right.", "quantities": [{"quantity": "the film's gap, in eV", "methods_and_checks": [{"for": ["bare"], "about": "Single points, in VASP unless another code is named, on r²SCAN+rVV10 structures that the learned potential PET-MAD searched, at 0 K with static nuclei. One-shot HSE06 is HSE06's energy and levels on r²SCAN+rVV10's orbitals, without self-consistency. The crystals' ionisation energies in HSE06, one-shot or self-consistent, against 9 from photoemission on oxides and GaN: 7% off on average (our mark is 10%), and 3 are too large in size; the changes between them are 71% off (mark 50%), and 24 of 27 go the right way. This missed our marks. A search with twice the effort, from another seed, found a lower form, by over 0.02 J/m², in 0 of 40 bare films that keep their phase. The largest gain was 0.00 J/m², or 0% of their mean surface energy. The records give the forms so found, but a film with no such start may have missed as much. One-shot gaps are wider than self-consistent ones by 10% in TiO2, 32% in CeO2, and within 5% of them in our other compounds that had both."}, {"for": ["2 × (H2O taken up) on each face"], "about": "Single points, in VASP unless another code is named, on r²SCAN+rVV10 structures that the learned potential PET-MAD searched, at 0 K with static nuclei. One-shot HSE06 is HSE06's energy and levels on r²SCAN+rVV10's orbitals, without self-consistency. The crystals' ionisation energies in HSE06, one-shot or self-consistent, against 9 from photoemission on oxides and GaN: 7% off on average (our mark is 10%), and 3 are too large in size; the changes between them are 71% off (mark 50%), and 24 of 27 go the right way. This missed our marks. A search with twice the effort, from another seed, found a lower form, by over 0.02 J/m², in 3 of 34 films with an ending or moved ions that keep their phase. The largest gain was 0.09 J/m², or 8% of their mean surface energy. The records give the forms so found, but a film with no such start may have missed as much. With hydrogen on the faces, the levels depend on which of several nearly tied arrangements is lowest. In 33 of our first 94 watered films with several forms, those within 0.1 eV of each other differed by over 0.5 eV in the vacuum's step, and by up to 1.9 eV, or 30% of an ionisation energy. One-shot gaps are wider than self-consistent ones by 10% in TiO2, 32% in CeO2, and within 5% of them in our other compounds that had both."}, {"for": ["2 × (O replaced by 2 F) on each face"], "about": "Single points, in VASP unless another code is named, on r²SCAN+rVV10 structures that the learned potential PET-MAD searched, at 0 K with static nuclei. One-shot HSE06 is HSE06's energy and levels on r²SCAN+rVV10's orbitals, without self-consistency. The crystals' ionisation energies in HSE06, one-shot or self-consistent, against 9 from photoemission on oxides and GaN: 7% off on average (our mark is 10%), and 3 are too large in size; the changes between them are 71% off (mark 50%), and 24 of 27 go the right way. This missed our marks. A search with twice the effort, from another seed, found a lower form, by over 0.02 J/m², in 3 of 34 films with an ending or moved ions that keep their phase. The largest gain was 0.09 J/m², or 8% of their mean surface energy. The records give the forms so found, but a film with no such start may have missed as much. One-shot gaps are wider than self-consistent ones by 10% in TiO2, 32% in CeO2, and within 5% of them in our other compounds that had both."}], "members": [{"member": "bare", "r²SCAN+rVV10": 3.79, "one-shot HSE06": 5.02, "HSE06": 4.9}, {"member": "2 × (H2O taken up) on each face", "r²SCAN+rVV10": 4.44, "one-shot HSE06": 5.68, "HSE06": 5.57}, {"member": "2 × (O replaced by 2 F) on each face", "r²SCAN+rVV10": 4.44, "one-shot HSE06": 5.67, "HSE06": 5.58}], "agreement": {"margin": 0.05, "all methods": {"on_each_member's_sign": {"agree": 3, "disagree": 0}, "on_each_pair's_order": {"agree": 2, "disagree": 0, "too_close_to_tell": 1}}, "one-shot HSE06 against r²SCAN+rVV10": {"on_each_member's_sign": {"agree": 3, "disagree": 0}, "on_each_pair's_order": {"agree": 2, "disagree": 0, "too_close_to_tell": 1}, "mean_difference": 1.23, "mean_absolute_difference_as_percent_of_the_mean_size": 29.2, "mean_absolute_difference_in_changes_between_members_as_percent_of_their_mean_size": 1.5}, "HSE06 against r²SCAN+rVV10": {"on_each_member's_sign": {"agree": 3, "disagree": 0}, "on_each_pair's_order": {"agree": 2, "disagree": 0, "too_close_to_tell": 1}, "mean_difference": 1.13, "mean_absolute_difference_as_percent_of_the_mean_size": 26.7, "mean_absolute_difference_in_changes_between_members_as_percent_of_their_mean_size": 4.6}}}, {"quantity": "the crystal's ionisation energy through the film's faces, as their mean, in eV", "methods_and_checks": [{"for": ["bare"], "about": "Single points, in VASP unless another code is named, on r²SCAN+rVV10 structures that the learned potential PET-MAD searched, at 0 K with static nuclei. One-shot HSE06 is HSE06's energy and levels on r²SCAN+rVV10's orbitals, without self-consistency. The crystals' ionisation energies in HSE06, one-shot or self-consistent, against 9 from photoemission on oxides and GaN: 7% off on average (our mark is 10%), and 3 are too large in size; the changes between them are 71% off (mark 50%), and 24 of 27 go the right way. This missed our marks. A search with twice the effort, from another seed, found a lower form, by over 0.02 J/m², in 0 of 40 bare films that keep their phase. The largest gain was 0.00 J/m², or 0% of their mean surface energy. The records give the forms so found, but a film with no such start may have missed as much. One-shot gaps are wider than self-consistent ones by 10% in TiO2, 32% in CeO2, and within 5% of them in our other compounds that had both."}, {"for": ["2 × (H2O taken up) on each face"], "about": "Single points, in VASP unless another code is named, on r²SCAN+rVV10 structures that the learned potential PET-MAD searched, at 0 K with static nuclei. One-shot HSE06 is HSE06's energy and levels on r²SCAN+rVV10's orbitals, without self-consistency. The crystals' ionisation energies in HSE06, one-shot or self-consistent, against 9 from photoemission on oxides and GaN: 7% off on average (our mark is 10%), and 3 are too large in size; the changes between them are 71% off (mark 50%), and 24 of 27 go the right way. This missed our marks. A search with twice the effort, from another seed, found a lower form, by over 0.02 J/m², in 3 of 34 films with an ending or moved ions that keep their phase. The largest gain was 0.09 J/m², or 8% of their mean surface energy. The records give the forms so found, but a film with no such start may have missed as much. With hydrogen on the faces, the levels depend on which of several nearly tied arrangements is lowest. In 33 of our first 94 watered films with several forms, those within 0.1 eV of each other differed by over 0.5 eV in the vacuum's step, and by up to 1.9 eV, or 30% of an ionisation energy. One-shot gaps are wider than self-consistent ones by 10% in TiO2, 32% in CeO2, and within 5% of them in our other compounds that had both."}, {"for": ["2 × (O replaced by 2 F) on each face"], "about": "Single points, in VASP unless another code is named, on r²SCAN+rVV10 structures that the learned potential PET-MAD searched, at 0 K with static nuclei. One-shot HSE06 is HSE06's energy and levels on r²SCAN+rVV10's orbitals, without self-consistency. The crystals' ionisation energies in HSE06, one-shot or self-consistent, against 9 from photoemission on oxides and GaN: 7% off on average (our mark is 10%), and 3 are too large in size; the changes between them are 71% off (mark 50%), and 24 of 27 go the right way. This missed our marks. A search with twice the effort, from another seed, found a lower form, by over 0.02 J/m², in 3 of 34 films with an ending or moved ions that keep their phase. The largest gain was 0.09 J/m², or 8% of their mean surface energy. The records give the forms so found, but a film with no such start may have missed as much. One-shot gaps are wider than self-consistent ones by 10% in TiO2, 32% in CeO2, and within 5% of them in our other compounds that had both."}], "members": [{"member": "bare", "r²SCAN+rVV10": 7.9, "one-shot HSE06": 8.65, "HSE06": 8.65}, {"member": "2 × (H2O taken up) on each face", "r²SCAN+rVV10": 6.25, "one-shot HSE06": 7.0, "HSE06": 6.98}, {"member": "2 × (O replaced by 2 F) on each face", "r²SCAN+rVV10": 9.41, "one-shot HSE06": 10.16, "HSE06": 10.28}], "agreement": {"margin": 0.05, "all methods": {"on_each_member's_sign": {"agree": 3, "disagree": 0}, "on_each_pair's_order": {"agree": 3, "disagree": 0}}, "one-shot HSE06 against r²SCAN+rVV10": {"on_each_member's_sign": {"agree": 3, "disagree": 0}, "on_each_pair's_order": {"agree": 3, "disagree": 0}, "mean_difference": 0.75, "mean_absolute_difference_as_percent_of_the_mean_size": 9.6, "mean_absolute_difference_in_changes_between_members_as_percent_of_their_mean_size": 0.0}, "HSE06 against r²SCAN+rVV10": {"on_each_member's_sign": {"agree": 3, "disagree": 0}, "on_each_pair's_order": {"agree": 3, "disagree": 0}, "mean_difference": 0.783, "mean_absolute_difference_as_percent_of_the_mean_size": 10.0, "mean_absolute_difference_in_changes_between_members_as_percent_of_their_mean_size": 4.4}}}, {"quantity": "the mean surface stress, in N/m", "methods_and_checks": [{"for": ["bare"], "about": "Single points, in VASP unless another code is named, on r²SCAN+rVV10 structures that the learned potential PET-MAD searched, at 0 K with static nuclei. One-shot HSE06 is HSE06's energy and levels on r²SCAN+rVV10's orbitals, without self-consistency. It hasn't been checked against measurements. A search with twice the effort, from another seed, found a lower form, by over 0.02 J/m², in 0 of 40 bare films that keep their phase. The largest gain was 0.00 J/m², or 0% of their mean surface energy. The records give the forms so found, but a film with no such start may have missed as much."}, {"for": ["2 × (H2O taken up) on each face", "2 × (O replaced by 2 F) on each face"], "about": "Single points, in VASP unless another code is named, on r²SCAN+rVV10 structures that the learned potential PET-MAD searched, at 0 K with static nuclei. One-shot HSE06 is HSE06's energy and levels on r²SCAN+rVV10's orbitals, without self-consistency. It hasn't been checked against measurements. A search with twice the effort, from another seed, found a lower form, by over 0.02 J/m², in 3 of 34 films with an ending or moved ions that keep their phase. The largest gain was 0.09 J/m², or 8% of their mean surface energy. The records give the forms so found, but a film with no such start may have missed as much."}], "members": [{"member": "bare", "r²SCAN+rVV10": 1.06}, {"member": "2 × (H2O taken up) on each face", "r²SCAN+rVV10": -0.37}, {"member": "2 × (O replaced by 2 F) on each face", "r²SCAN+rVV10": -0.03}]}, {"quantity": "the vacuum's level beside the polarisation's negative face, over that beside its positive one, in eV", "methods_and_checks": [{"for": ["bare"], "about": "Single points, in VASP unless another code is named, on r²SCAN+rVV10 structures that the learned potential PET-MAD searched, at 0 K with static nuclei. One-shot HSE06 is HSE06's energy and levels on r²SCAN+rVV10's orbitals, without self-consistency. It hasn't been checked against measurements. A search with twice the effort, from another seed, found a lower form, by over 0.02 J/m², in 0 of 40 bare films that keep their phase. The largest gain was 0.00 J/m², or 0% of their mean surface energy. The records give the forms so found, but a film with no such start may have missed as much."}, {"for": ["2 × (H2O taken up) on each face"], "about": "Single points, in VASP unless another code is named, on r²SCAN+rVV10 structures that the learned potential PET-MAD searched, at 0 K with static nuclei. One-shot HSE06 is HSE06's energy and levels on r²SCAN+rVV10's orbitals, without self-consistency. It hasn't been checked against measurements. A search with twice the effort, from another seed, found a lower form, by over 0.02 J/m², in 3 of 34 films with an ending or moved ions that keep their phase. The largest gain was 0.09 J/m², or 8% of their mean surface energy. The records give the forms so found, but a film with no such start may have missed as much. With hydrogen on the faces, the levels depend on which of several nearly tied arrangements is lowest. In 33 of our first 94 watered films with several forms, those within 0.1 eV of each other differed by over 0.5 eV in the vacuum's step, and by up to 1.9 eV, or 30% of an ionisation energy."}, {"for": ["2 × (O replaced by 2 F) on each face"], "about": "Single points, in VASP unless another code is named, on r²SCAN+rVV10 structures that the learned potential PET-MAD searched, at 0 K with static nuclei. One-shot HSE06 is HSE06's energy and levels on r²SCAN+rVV10's orbitals, without self-consistency. It hasn't been checked against measurements. A search with twice the effort, from another seed, found a lower form, by over 0.02 J/m², in 3 of 34 films with an ending or moved ions that keep their phase. The largest gain was 0.09 J/m², or 8% of their mean surface energy. The records give the forms so found, but a film with no such start may have missed as much."}], "members": [{"member": "bare", "r²SCAN+rVV10": 0.3, "r²SCAN": 0.3, "PBEsol": 0.27, "LDA": 0.26}, {"member": "2 × (H2O taken up) on each face", "r²SCAN+rVV10": 0.43, "r²SCAN": 0.43, "PBEsol": 0.4, "LDA": 0.4}, {"member": "2 × (O replaced by 2 F) on each face", "r²SCAN+rVV10": 0.19, "r²SCAN": 0.19, "PBEsol": 0.16, "LDA": 0.18}], "agreement": {"margin": 0.05, "all methods": {"on_each_member's_sign": {"agree": 3, "disagree": 0}, "on_each_pair's_order": {"agree": 3, "disagree": 0}}, "r²SCAN against r²SCAN+rVV10": {"on_each_member's_sign": {"agree": 3, "disagree": 0}, "on_each_pair's_order": {"agree": 3, "disagree": 0}, "mean_difference": 0.0, "mean_absolute_difference_as_percent_of_the_mean_size": 0.0, "mean_absolute_difference_in_changes_between_members_as_percent_of_their_mean_size": 0.0}, "PBEsol against r²SCAN+rVV10": {"on_each_member's_sign": {"agree": 3, "disagree": 0}, "on_each_pair's_order": {"agree": 3, "disagree": 0}, "mean_difference": -0.03, "mean_absolute_difference_as_percent_of_the_mean_size": 9.8, "mean_absolute_difference_in_changes_between_members_as_percent_of_their_mean_size": 0.0}, "LDA against r²SCAN+rVV10": {"on_each_member's_sign": {"agree": 3, "disagree": 0}, "on_each_pair's_order": {"agree": 3, "disagree": 0}, "mean_difference": -0.0267, "mean_absolute_difference_as_percent_of_the_mean_size": 8.7, "mean_absolute_difference_in_changes_between_members_as_percent_of_their_mean_size": 12.5}}}, {"quantity": "the polar shift in the film's middle, as a percentage of the crystal's", "methods_and_checks": [{"for": ["bare"], "about": "Single points, in VASP unless another code is named, on r²SCAN+rVV10 structures that the learned potential PET-MAD searched, at 0 K with static nuclei. One-shot HSE06 is HSE06's energy and levels on r²SCAN+rVV10's orbitals, without self-consistency. It hasn't been checked against measurements. A search with twice the effort, from another seed, found a lower form, by over 0.02 J/m², in 0 of 40 bare films that keep their phase. The largest gain was 0.00 J/m², or 0% of their mean surface energy. The records give the forms so found, but a film with no such start may have missed as much."}, {"for": ["2 × (H2O taken up) on each face"], "about": "Single points, in VASP unless another code is named, on r²SCAN+rVV10 structures that the learned potential PET-MAD searched, at 0 K with static nuclei. One-shot HSE06 is HSE06's energy and levels on r²SCAN+rVV10's orbitals, without self-consistency. It hasn't been checked against measurements. A search with twice the effort, from another seed, found a lower form, by over 0.02 J/m², in 3 of 34 films with an ending or moved ions that keep their phase. The largest gain was 0.09 J/m², or 8% of their mean surface energy. The records give the forms so found, but a film with no such start may have missed as much. With hydrogen on the faces, the levels depend on which of several nearly tied arrangements is lowest. In 33 of our first 94 watered films with several forms, those within 0.1 eV of each other differed by over 0.5 eV in the vacuum's step, and by up to 1.9 eV, or 30% of an ionisation energy."}, {"for": ["2 × (O replaced by 2 F) on each face"], "about": "Single points, in VASP unless another code is named, on r²SCAN+rVV10 structures that the learned potential PET-MAD searched, at 0 K with static nuclei. One-shot HSE06 is HSE06's energy and levels on r²SCAN+rVV10's orbitals, without self-consistency. It hasn't been checked against measurements. A search with twice the effort, from another seed, found a lower form, by over 0.02 J/m², in 3 of 34 films with an ending or moved ions that keep their phase. The largest gain was 0.09 J/m², or 8% of their mean surface energy. The records give the forms so found, but a film with no such start may have missed as much."}], "members": [{"member": "bare", "r²SCAN+rVV10": 91.0}, {"member": "2 × (H2O taken up) on each face", "r²SCAN+rVV10": 98.0}, {"member": "2 × (O replaced by 2 F) on each face", "r²SCAN+rVV10": 100.0}]}]}